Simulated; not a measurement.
{"fragment": "SiHI3", "formula": "SiHI3", "face": "tetragonal MoSi₂(110)", "about": "Part of a network of reactions for the thermal atomic layer deposition of MoSi2 on itself. The slab was cut from the crystal at rev-vdW-DF2's lattice (a = 3.215, c = 7.867 Å), and is 6.8 Å thick, with its lowest 50% of atoms held and Mo and Si outermost. In rev-vdW-DF2 its surface energy is 8% above that of the lowest face that was tried, (112), at chemical potentials midway between those of the film's equilibria with its two neighbouring solids. In rev-vdW-DF2's tests of this slab with Cl, CO and an adatom, a finer k-mesh than the energies' moved an energy of adsorption by up to 0.005 eV (0.2%), a wider cell (where the site was the same) by 0.007 eV (0.3%), and more held layers by 0.04 eV (2.1%), where the percentages are of those energies' mean size. The film is taken to be this form of the crystal, though it may grow in another, or be amorphous.", "method": "Plane-wave PAW DFT. rev-vdW-DF2 made the structures and vibrations, from starts that learned potentials proposed, and r²SCAN+rVV10, optB88-vdW and RPBE are single points on those structures. optB88-vdW is close kin to rev-vdW-DF2, so their agreement shows little, and RPBE has no dispersion, so it binds large fragments too weakly. A star marks what is adsorbed. Each fragment is alone in its cell on a clean face, where a film that grows is crowded and rough. Energies are electronic, with no zero-point energy unless they say so. The slab is Mo28Si56, with its lowest 42 atoms held, in a cell of 1.25 nm² by 25 Å, with a dipole correction. Its k-mesh is 2×2 shifted for structures and 3×3 for energies, which are extrapolated from a Gaussian smearing of 0.2 eV. Each energy had a search for lower electronic states. rev-vdW-DF2's also tested for a magnet, and the other methods have spin only where it found one. Free molecules and solids were relaxed in rev-vdW-DF2 too, in cells and meshes of their own, and each method has one cutoff for them and the slab. Atoms count as bonded within 1.22 times the sum of their covalent radii plus 0.1 Å, and hollows of different stacking aren't told apart. Wavenumbers are with the slab held still, so by the reduced mass the stretch of a bond to one of its atoms is too low, by up to about half where that atom is much the lighter.", "search": "The learned potential PET-MAD relaxed 112 starts, which were made by bringing the free molecule down onto the face, and as that could put its centre on the slab, 48 more that were docked. It then tried 64 changes to the lowest. Another learned potential relaxed 144 more starts. DFT relaxed 5 of the proposed structures.", "known_errors": ["Against 9 binding energies of H, O and small molecules on Ru, Rh and Ir, derived from measurements, the mean absolute error was 0.33 eV (29% of the mean size) in rev-vdW-DF2, 0.49 (43%) in r²SCAN+rVV10, 0.33 (29%) in optB88-vdW and 0.29 (25%) in RPBE. In rev-vdW-DF2, all of them were too strong. RPBE's error is mostly that of NH₃ and two alkanes, which it binds too weakly or not at all. In rev-vdW-DF2, 7 differences between them of over 0.2 eV (0.61 on average) were 25% off, and 100% had the right sign. So rev-vdW-DF2 missed our pass mark (0.2 eV and 25%, with differences under 50% off and 85% right in sign). Trends between faces are barely tested. No measured case had a halogen, a precursor or a large ligand, or was on Mo or a compound.", "A random 75 early fragments were searched again, about three times as hard and from another seed. In rev-vdW-DF2 that found a state over 0.1 eV lower (3% of a mean formation energy) in 6 of them, by at most 0.8 eV. The larger ones among them had had about 50 to 65 starts on PET-MAD, where later ones have 112."], "first_starts_that_became_something_else_on_PET-MAD": {"SiI3* + H*": 71, "SiI* + H* + 2 I*": 1}, "adsorption_energy_eV": {"reaction": "SiHI3(g) → SiHI3*", "rev-vdW-DF2": -3.08, "r²SCAN+rVV10": -2.99, "optB88-vdW": -3.07, "RPBE": -1.42, "range": "1.66 eV, 63% of their mean size (0.09 eV without RPBE)", "signs": "agree"}, "formation_energy_eV": {"reaction": "3 HI(g) + SiH4(g) → SiHI3* + 3 H2(g)", "rev-vdW-DF2": -5.09, "r²SCAN+rVV10": -5.09, "optB88-vdW": -5.14, "RPBE": -3.22, "range": "1.92 eV, 41% of their mean size (0.05 eV without RPBE)", "signs": "agree"}, "desorption": {"about": "Whole, by detailed balance with an ideal gas, assuming that every collision sticks with no barrier, on 15 sites a nm². It may react sooner. The adsorbate's atoms vibrate harmonically on a rigid slab, with imaginary modes and those under 50 cm⁻¹ raised to that, which understates the entropy of what is loosely bound.", "°C": [200, 300, 400], "rev-vdW-DF2_zero_point_change_on_adsorbing_eV": -0.0, "free_energy_of_adsorption_at_10_Pa_eV": {"rev-vdW-DF2": [-1.7, -1.42, -1.15], "r²SCAN+rVV10": [-1.61, -1.34, -1.06], "optB88-vdW": [-1.7, -1.42, -1.15], "RPBE": [-0.04, 0.24, 0.51]}, "log10_rate_constant_per_s": {"rev-vdW-DF2": [-14.5, -9.0, -5.1], "r²SCAN+rVV10": [-13.6, -8.2, -4.4], "optB88-vdW": [-14.5, -8.9, -5.1], "RPBE": [3.2, 5.6, 7.3], "range": [17.7, 14.6, 12.4], "range_without_RPBE": [0.9, 0.8, 0.7]}}, "in_rev-vdW-DF2": {"bonded": "I to 1 Mo (×3); Si to 1 Si", "bonds_to_the_slab_Å": {"I1–Mo(s)": [2.85], "Si2–Si(s)": [2.51], "I4–Mo(s)": [2.87], "I5–Mo(s)": [2.85]}, "own_bonds_Å": {"I1–Si2": 2.7, "Si2–H3": 1.5, "Si2–I4": 2.69, "Si2–I5": 2.69}, "bader_charge_e": -0.59, "bader_charges_e": {"I1": -0.37, "Si2": 1.16, "H3": -0.62, "I4": -0.38, "I5": -0.38}, "work_function_eV": {"clean": 4.45, "with_it": 4.63}, "d_band_centre_of_the_bonded_atoms_when_clean_eV": -0.11, "largest_move_of_a_slab_atom_Å": 0.32, "wavenumbers_cm-1": "28 29 33 56 61 99 102 104 107 237 238 247 687 702 2052", "poses_and_their_eV_above_it_on_the_structures_mesh": [["I to 1 Mo (×3); Si to 1 Si", 0.0], ["Si to 1 Mo; H to 1 Mo; I to 1 Mo", 0.4]], "structure_Å": "I1 0.00 0.00 2.78; Si2 0.82 -2.57 2.83; H3 0.81 -2.56 4.33; I4 3.46 -3.07 2.82; I5 -0.90 -4.64 2.79; Mo(s) -0.07 -0.04 -0.06; Si(s) 0.77 -2.55 0.32; Mo(s) 3.41 -3.06 -0.05; Mo(s) -0.94 -4.57 -0.06"}, "doubts": ["Some of these results are doubtful; see the notes after them."], "notes_on_the_results": {"doubts": ["In DFT 3 of its 5 starts didn't stay whole, and the lowest of those became SiI3* + H*, so this minimum may be a high and short-lived one, whose energy is no guide to how strongly the face binds it."]}, "run_times": ["a search for a fragment's poses with the learned potential PET-MAD (89 atoms): 1,050 s on 16 vCPUs (Intel Xeon).", "relaxations with a learned potential, and not DFT (89 atoms): 11 s on one shared H100.", "rev-vdW-DF2 relaxation of a slab, 6 runs (84 to 89 atoms): 23 to 455 s each on 16 vCPUs (AMD EPYC, Intel Xeon).", "rev-vdW-DF2 single point on a slab, with a search for lower electronic states, 3 runs (84 to 89 atoms): 23 to 450 s each on 16 vCPUs (AMD EPYC, Intel Xeon).", "r²SCAN+rVV10 single point on a slab, with a search for lower electronic states, 2 runs (84 to 89 atoms): 89 to 141 s each on 16 vCPUs (AMD EPYC).", "optB88-vdW single point on a slab, with a search for lower electronic states, 2 runs (84 to 89 atoms): 34 to 68 s each on 16 vCPUs (AMD EPYC).", "RPBE single point on a slab, with a search for lower electronic states, 2 runs (84 to 89 atoms): 33 to 37 s each on 16 vCPUs (AMD EPYC).", "rev-vdW-DF2 force constants of an adsorbate by finite differences in the DFT code (89 atoms): 287 s on 16 vCPUs (AMD EPYC)."]}